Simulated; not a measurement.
{"formula": "Ca2AgBi", "space_group": "P4/mmm", "property": "orbital make-up of the electronic states", "method": {"name": "r²SCAN+rVV10, with Löwdin's projections of the states", "program": "our DFT code", "known_error": "In our tests on 61 crystals, our DFT code and VASP agreed within 0.05 eV on a centre and 1 point on a share nine times in ten, but another choice of orbitals often changes a share by 10 to 60% of itself, and typically moves a centre by 0.1 eV, or by 0.3 for an early metal's d and 0.7 for a metal's p."}, "notes": ["Our DFT code projects the states on free atoms' orbitals, made orthogonal by Löwdin's method, and our own script averages over energy, so counts and shares are approximate.", "A shell's centre is the mean energy of the middle 80% of its filled states, over all its element's atoms, and its marks are the means around their 10% and 90% points. Its count includes its share of the bonds, so a formally empty shell has one too.", "Energies are from the Fermi level, and states are counted down to −12 eV, or −17 for Bi 6s and Bi 6p. A shell may have gaps between its marks, so its centre is a mean and needn't be a level. Weight in a distant band can pull a mark far out, and the centre too.", "Densities of states are of both spins, and are converged to about 5%, except beside narrow peaks and in dips. Those at the Fermi level are averaged over about 0.1 eV, so beside a steep edge they take in its tail.", "The rest of the states lies in shells that aren't named, such as most elements' outer s, or in no orbital, as between the atoms. Most metals' empty p shells aren't projected on, so their neighbours' counts and shares take in part of that weight.", "The empty d shell of Ca is projected on for the shares, and not for the counts.", "The d shell of Ca is wide enough to take in part of the neighbours' states, so its weight at the Fermi level can be too high.", "These states are calculated without spin–orbit coupling, which would split Bi 6p."], "caution": "The crystal's structure or ground state is in some doubt; see the notes after the results.", "values": {"filled_shells": {"Ag 4d": {"electrons_per_atom": 9.9, "centre_eV": -4.64, "lower_mark_eV": -4.8, "upper_mark_eV": -4.4}, "Bi 6s": {"electrons_per_atom": 1.9, "centre_eV": -10.77, "lower_mark_eV": -11.1, "upper_mark_eV": -8.4}, "Bi 6p": {"electrons_per_atom": 4.7, "centre_eV": -2.14, "lower_mark_eV": -4.0, "upper_mark_eV": -0.5}}, "states_at_the_fermi_level_per_eV_per_atom": 0.27, "mean_states_per_eV_per_atom_in_ranges_from_the_fermi_level": {"−1.5 to 0 eV": 0.46, "−0.3 to 0 eV": 0.36, "0 to 0.3 eV": 0.2, "0 to 1.5 eV": 0.31}, "shares_at_the_fermi_level_percent": {"Bi 6p": 40, "Ca 3d": 30, "Ag 4d": 1, "Bi 6s": 1, "the rest": 28}, "states_at_the_fermi_level_per_eV_per_atom_of_its_element": {"Ca 3d": 0.16, "Ag 4d": 0.015, "Bi 6s": 0.009, "Bi 6p": 0.43}}, "structure": {"cell": {"a": 5.179, "c": 4.054}, "sites": [["Ca", "2e", 0, 0.5, 0.5], ["Ag", "1a", 0, 0, 0], ["Bi", "1c", 0.5, 0.5, 0]], "relaxed_in": "r²SCAN+rVV10", "starting_structure": "a calculated one from the Alexandria database"}, "ground_state": {"method": "r²SCAN+rVV10", "program": "our DFT code", "energy_above_hull_meV_per_atom": 128, "magnetic_order": "none"}, "notes_on_the_results": {"notes": ["Within 1.5 eV of the Fermi level the density of states, per eV and atom and averaged over about 0.1 eV, is highest (0.65) at −0.50 eV. It stays above half of that from −0.97 to −0.08 eV. Within 1.5 eV of the Fermi level it is lowest (0.17) at +0.30 eV.", "The remaining notes are on the crystal's structure and ground state.", "Another structure of this formula, one from the Materials Project in space group Fm-3m, lies 34 meV per atom below the crystal."]}, "run_times": {"this_property": ["Our DFT code, r²SCAN+rVV10 single point with density of states, 2 runs (4 atoms, 441 k-points, 2,704-point k-mesh for the density of states): 17 to 18 s each on 4 vCPUs (AMD EPYC).", "Of these, the runs added for the analysis of the shells (methods run: r²SCAN+rVV10) used 72 vCPU-seconds.", "Of these, the runs added for the analysis of the Fermi level (methods run: r²SCAN+rVV10) used 68 vCPU-seconds.", "A calculation may also rest on runs that weren't added for it."]}}